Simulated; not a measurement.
{"formula": "HfTiI6", "space_group": "C2/m", "property": "Bader charges", "method": {"name": "r²SCAN+U+rVV10 (U = 1.4 eV on Ti), with Bader's analysis of the density", "program": "our DFT code", "known_error": "In our tests on over 100 crystals, our DFT code's and VASP's mean charges of an element differed by 0.01 e in the median, and by about 0.3 e at most, in perchlorates, where our DFT code's match a calculation with all the electrons."}, "notes": ["A Bader charge is not an oxidation state: in a salt it's usually smaller, and in an alloy it also counts how the atoms share the space.", "Our own script averages the atoms' charges, and gives any maximum of the density on a bond between two like atoms of a non-metal or metalloid to those atoms.", "The values leave out spin–orbit coupling.", "The remaining notes are on the crystal's structure and ground state.", "In our tests on five chlorides and bromides, the gap in r²SCAN with a U was up to 1.5 eV too narrow.", "r²SCAN+U+rVV10 can choose the wrong magnetic order, or give one to a crystal that really has none.", "With a U, an order of the d orbitals can distort a crystal far more than it really does."], "values": {"mean_charges_e": {"Hf": 2.02, "Ti": 1.4, "I": -0.57}, "mean_basin_volumes_Å3": {"Hf": 14.0, "Ti": 12.8, "I": 46.2}}, "structure": {"cell": {"a": 7.21, "b": 12.49, "c": 6.774, "beta": 90.23}, "sites": [["Hf", "2a", 0, 0, 0], ["Ti", "2c", 0, 0, 0.5], ["I", "4i", 0.3216, 0, 0.2439], ["I", "8j", 0.1589, 0.161, 0.7541]], "relaxed_in": "r²SCAN+U+rVV10 (U = 1.4 eV on Ti)", "starting_structure": "a calculated one from the Open Quantum Materials Database"}, "ground_state": {"method": "r²SCAN+U+rVV10", "program": "our DFT code", "energy_above_hull_meV_per_atom": 0, "magnetic_order": "antiferromagnetic"}, "notes_on_the_results": {"notes": ["The remaining notes are on the crystal's structure and ground state.", "The crystal's structure is within 0.1 Å of space group P-31m.", "The crystal's relaxation began in space group P-31m with 8 atoms in the primitive cell, and didn't keep that symmetry."]}, "run_times": {"this_property": ["Our DFT code, r²SCAN+U+rVV10 single point with Bader charges (16 atoms, 60 k-points, spin-polarised): 39 s on 16 vCPUs (AMD EPYC)."]}}